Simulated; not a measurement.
{"formula": "HfFe6Al6", "space_group": "Immm", "property": "relaxed structure and formation energy", "method": {"name": "r²SCAN", "program": "dft", "known_error": "On magnetic metals in our tests, it missed measured formation enthalpies by 0.08 eV per atom and volumes by 2% on average. Its competing phases and elements may have used one too. Put on one zero, their energies agreed within 0.13 meV per atom in nine of ten, but about one magnetic run in fifty ended in another state."}, "notes": ["A learned potential took the relaxation's first steps, and DFT finished it. No distortion of lower symmetry was looked for, except any that an order of spins or orbitals brings, so the crystal may be unstable against one.", "The values with spin–orbit coupling rest on a further run, with no atom moved and the spins started along c. All the others leave it out.", "The hull is built from a list of measured and predicted phases of these elements, in the same method. Most of those were relaxed by a learned potential and then loosely by DFT, which in a few left the potential's cell as it was.", "In our tests the cohesive energies of 22 transition metals missed by 0.4 eV per atom on average, and a compound carries its elements' errors in proportion.", "The states at the Fermi level are averaged over about 0.1 eV.", "A label such as Fe1 counts that element's sites, in the structure's order.", "The formation energy is relative to hcp Hf, ferromagnetic bcc Fe and fcc Al.", "Our list of phases has no other structure of this formula, so none was compared.", "The relaxed crystal is itself among the listed phases, one from the Materials Project.", "r²SCAN puts the magnetic metals Cr, Fe and Co too low in energy beside many of their compounds, so one that has been made can seem unstable, most of all where that element is among its competing phases. In our tests, the formation energies of CoSb, Co₂P, Zr₂Co, HfCo₂, FeGe, FeSi and Cr₃Si lay about 0.1 to 0.2 eV per atom above measured ones, but those of Pt's alloys with Cr or Fe (CrPt₃, FePt, FePt₃ and Fe₃Pt) lay about as far below.", "r²SCAN can give a metal moments that are too large, or that the real one lacks, and can choose the wrong order."], "values": {"formation_energy_eV_per_atom": -0.33, "energy_above_hull_meV_per_atom": 0, "cohesive_energy_eV_per_atom": 4.63, "band_gap_eV": 0.0, "states_at_fermi_level_per_eV_per_atom": 0.41, "unenhanced_sommerfeld_coefficient_mJ_per_K2_per_mol_of_atoms": 0.98, "density_g_per_cm3": 6.35, "volume_Å3_per_atom": 13.6, "magnetic_order": "ferromagnetic", "kind_of_order_is_decided_in_this_method": true, "net_moment_μB_per_formula_unit": 11.84, "formation_energy_with_spin_orbit_eV_per_atom": -0.33, "band_gap_with_spin_orbit_eV": 0.0, "states_at_fermi_level_with_spin_orbit_per_eV_per_atom": 0.42, "dimensions_of_bonding": 3, "is_polar": false, "nearest_neighbours_Å": {"Fe–Fe": 2.46, "Fe–Al": 2.51, "Hf–Al": 2.84}, "neighbours": {"Hf": "8 Al (2 at 2.84 and 6 at 2.92 Å) and 12 Fe (4 at 3.18 and 8 at 3.24 Å)", "Fe1": "4 Fe at 2.46 Å, 6 Al (2 at 2.57, 2 at 2.58 and 2 at 2.59 Å) and 2 Hf at 3.18 Å [distorted icosahedron]", "Fe2": "4 Fe at 2.46 Å, 6 Al (2 at 2.51, 2 at 2.56 and 2 at 2.57 Å) and 2 Hf at 3.24 Å [icosahedron]", "Al1": "6 Fe (4 at 2.56 and 2 at 2.59 Å), 7 Al (1 at 2.79, 2 at 3.01 and 4 at 3.12 Å) and 1 Hf at 2.84 Å", "Al2": "6 Fe (4 at 2.57 and 2 at 2.58 Å), 7 Al (1 at 2.65, 2 at 2.80 and 4 at 3.12 Å) and 1 Hf at 2.92 Å", "Al3": "6 Fe (4 at 2.51 and 2 at 2.57 Å), 5 Al (2 at 2.80, 2 at 3.01 and 1 at 3.16 Å) and 2 Hf at 2.92 Å"}, "lowest_mixture_of_other_formulas": [{"formula": "Hf2Fe9Al8", "space_group": "R-3m", "share_of_atoms": 0.516, "formation_energy_eV_per_atom": -0.327, "structure_is_by_analogy": true}, {"formula": "HfFe4Al8", "space_group": "I4/mmm", "share_of_atoms": 0.294, "formation_energy_eV_per_atom": -0.354, "structure_is_from": "the Materials Project"}, {"formula": "Fe2Al", "space_group": "P-3m1", "share_of_atoms": 0.19, "formation_energy_eV_per_atom": -0.227, "structure_is_from": "Alexandria"}], "energy_above_that_mixture_meV_per_atom": -15}, "structure": {"cell": {"a": 4.912, "b": 8.469, "c": 8.497}, "sites": [["Hf", "2a", 0, 0, 0], ["Fe", "4h", 0, 0.2611, 0.5], ["Fe", "8k", 0.25, 0.25, 0.25], ["Al", "4g", 0, 0.3353, 0], ["Al", "4i", 0, 0, 0.3439], ["Al", "4j", 0.5, 0, 0.1857]], "relaxed_in": "r²SCAN", "before_relaxation": {"source": "a calculated one from the Materials Project", "space_group": "Immm", "cell": {"a": 4.908, "b": 8.462, "c": 8.487}, "sites": [["Hf", "2a", 0, 0, 0], ["Fe", "4h", 0, 0.261, 0.5], ["Fe", "8k", 0.25, 0.25, 0.25], ["Al", "4g", 0, 0.3356, 0], ["Al", "4i", 0, 0, 0.3439], ["Al", "4j", 0.5, 0, 0.1852]]}}, "run_times": {"relaxation_and_ground_state": ["r²SCAN single point, 2 runs (13 atoms): 12 s (48 k-points, spin-polarised) and 18 s (256 k-points, light settings) on 4 vCPUs (AMD EPYC).", "r²SCAN single point, 21 runs (spin-polarised): from 9 s (13 atoms, 256 k-points, light settings) to 1.9 min (52 atoms, 144 k-points) on 16 vCPUs (AMD EPYC), summing to 9.7 min.", "r²SCAN relaxation, 4 runs (spin-polarised): from 18 s (13 atoms, 256 k-points, 6 steps) to 2.5 min (52 atoms, 64 k-points, 5 steps) on 16 vCPUs (AMD EPYC), summing to 4.2 min.", "r²SCAN single point with band energies (13 atoms, 576 k-points, bands at 228 k-points, spin-polarised): 49 s on 16 vCPUs (AMD EPYC).", "r²SCAN single point with density of states (13 atoms, 144 k-points, 1,152-point k-mesh for the density of states, spin-polarised): 20 s on 16 vCPUs (AMD EPYC).", "r²SCAN+SOC single point with density of states (13 atoms, 144 k-points, 1,152-point k-mesh for the density of states): 3.4 min on 16 vCPUs (AMD EPYC).", "Together these used 5.0 vCPU-hours."]}}